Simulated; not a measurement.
{"formula": "RbKBr2", "space_group": "R-3m", "property": "refractive index and optical absorption", "method": {"name": "r²SCAN+rVV10 by independent particles, moved to HSE06's gap, without excitons, local fields, phonons or spin–orbit coupling", "program": "dft", "known_error": "In our tests on 54 crystals with direct gaps over 1.2 eV, it missed the refractive index measured below the gap by 3% on average, while Abbe numbers were about a quarter too high, and absorption near the edge was often only half the measured."}, "notes": ["The onsets rest on HSE06's gap, which is too narrow in such halides, and leave out excitons, which lower a real edge and so take back part of that error. In our tests on five, that gap lay from 1.5 eV under the measured edge of absorption to 0.3 above it.", "The remaining notes are on the crystal's structure and ground state.", "The gap of a halide in r²SCAN+rVV10 is typically 25 to 35% too narrow, by our tests."], "caution": "Some of these results are doubtful; see the notes after them.", "structure": {"cell": {"a": 4.726, "c": 23.247}, "sites": [["Rb", "3a", 0, 0, 0], ["K", "3b", 0, 0, 0.5], ["Br", "6c", 0, 0, 0.2457]], "relaxed_in": "r²SCAN+rVV10", "starting_structure": "a calculated one from the Alexandria database"}, "values": {"refractive_index_at_long_wavelengths": 1.61, "electronic_permittivity": 2.58, "refractive_index_at_589_nm": 1.63, "birefringence_at_long_wavelengths": 0.001, "birefringence_at_589_nm": 0.001, "abbe_number": 39, "onset_of_direct_absorption_at_1_per_μm_eV": 5.6, "onset_above_band_gap_eV": 0.01, "onset_of_direct_absorption_at_10_per_μm_eV": 6.36, "direct_absorption_at_589_nm_per_μm": 0, "efficiency_of_an_ideal_solar_cell_0.5_μm_thick_by_direct_absorption_percent": 0.0}, "ground_state": {"method": "r²SCAN+rVV10", "program": "dft", "energy_above_hull_meV_per_atom": 4, "magnetic_order": "none"}, "notes_on_the_results": {"notes": ["Every transition is moved up by 0.65 eV, which makes the least direct gap 5.59 eV, as in HSE06. That is also its band gap.", "The transition across r²SCAN+rVV10's least direct gap, at Γ, is allowed: its Kane energy 2|p|²/m is 7.32 eV, as a mean over polarisations (7.3 across c and 7.5 along c). That is summed over the 3 transitions within about 0.03 eV of the lowest.", "Up to 13 eV, the mean ε₂, smoothed by 0.1 eV, has peaks of 4.3 at 8.2 eV and 4.6 at 10.6 eV.", "Spin–orbit coupling, which is left out, narrows the least direct gap by 0.18 eV, and may move the onsets by as much."]}, "run_times": {"this_property": ["HSE06 single point (4 atoms, 32 k-points): 6 s on 16 vCPUs (Intel Xeon).", "r²SCAN+rVV10 single point with independent-particle optics (4 atoms, 108 k-points, 42 bands, k·p interpolation between the k-points): 16 s on 4 vCPUs (Intel Xeon).", "r²SCAN+rVV10 single point with independent-particle optics (4 atoms, 108 k-points, 1 k-point for the optics, 15 empty bands): 10 s on 4 vCPUs (Intel Xeon).", "Together these used 3.3 vCPU-minutes."]}}